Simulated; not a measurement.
{"series": "A molecule breaks one of a surface atom's bonds (the etchant: HF; the surface: Ge(100)-(2×1), with one H on each dimer atom; the site: 1; the bond: to *Ge (a back bond); the atom's end groups: F₂; the atom's bonds to the solid: 2; the earlier steps: 1 × HF)", "what_changes": "the proton's relay", "about": "These values are gathered from the members' own records, and the series may have further members that aren't given here. A pair of members is compared in the methods that have both. The methods disagree on it if two put it in opposite orders, each by more than any stated margin, and it's otherwise too close to tell if one is within that margin. Signs are counted likewise. A percentage is null where the mean size is within the margin. Agreement between methods doesn't show that they're right.", "quantities": [{"quantity": "the barrier from the lowest earlier minimum on the surface to the saddle, in eV", "methods_and_checks": ["Plane-wave PAW DFT on slabs in VASP 6.6.1, with no zero-point terms. A learned potential proposed the structures, r²SCAN+rVV10 converged them, and any other method is a single point on those. Where 17 saddles from the same search were set against experiments, mostly for small molecules on silicon and metals, r²SCAN+rVV10's energy from the gas was off by 0.38 eV on average (70% of their mean size), and too low in 16. Against seven measured activation energies of eliminations from silanes, halodisilanes and germanes in the gas, r²SCAN+rVV10 with zero-point terms was off by 0.18 eV on average (8%), and missed our mark on the changes between like reactions (0.28 eV off, or about 100% of their mean size). On those molecules ωB97M-V (7%) and CCSD(T) (5%) met our marks. The highest step of one atom's removal didn't predict the measured activation energies of eight whole etches of Si and SiO₂, and missed our mark. Three of those, all by halogens or their atoms, had a stage for which no path to a stable product was found, and the other five were off by 0.8 eV on average (about 80%). These checks, and any counts of repeated searches, are from calculations in our DFT code, another code. The quickest 26 of 28 steps that were searched afresh in both codes had the same sort of outcome, though in one a search found only a part of the path. Their r²SCAN+rVV10 barriers and other energies differed by a mean 0.018 eV (under 2%), and by at most 0.05 eV but for two reaction energies (0.13 and 0.28 eV), whose searches probably found different products. The other 2 weren't compared. RPBE has no dispersion term, so can put a state that dispersion binds, as it does a large adsorbed molecule, far too high. The methods' agreement is therefore also counted without it. A value “on a cluster” is a hybrid's on the slab, corrected to the named method on a cluster that is cut from it, and so isn't independent of that hybrid's."], "members": [{"member": "HF", "note": "Its own record lists a doubt.", "r²SCAN+rVV10": 2.14, "HSE06-D3(BJ)": 2.36, "rev-vdW-DF2": 2.02, "RPBE": 2.19, "ωB97M-V on a cluster": 2.39}, {"member": "H₂O", "note": "Its own record lists a doubt.", "r²SCAN+rVV10": 1.64, "HSE06-D3(BJ)": 1.77, "rev-vdW-DF2": 1.57, "RPBE": 1.7, "ωB97M-V on a cluster": 1.83}, {"member": "NH₃", "r²SCAN+rVV10": 1.46, "HSE06-D3(BJ)": 1.59, "rev-vdW-DF2": 1.45, "RPBE": 1.39, "ωB97M-V on a cluster": 1.58}, {"member": "none", "r²SCAN+rVV10": 1.84, "HSE06-D3(BJ)": 2.03, "rev-vdW-DF2": 1.79, "RPBE": 1.82, "ωB97M-V on a cluster": 2.12}], "agreement": {"margin": 0.03, "all methods but RPBE and ωB97M-V on a cluster": {"on_each_member's_sign": {"agree": 4, "disagree": 0}, "on_each_pair's_order": {"agree": 6, "disagree": 0}}, "all methods": {"on_each_member's_sign": {"agree": 4, "disagree": 0}, "on_each_pair's_order": {"agree": 6, "disagree": 0}}, "HSE06-D3(BJ) against r²SCAN+rVV10": {"on_each_member's_sign": {"agree": 4, "disagree": 0}, "on_each_pair's_order": {"agree": 6, "disagree": 0}, "mean_difference": 0.167, "mean_absolute_difference_as_percent_of_the_mean_size": 9.5, "mean_absolute_difference_in_changes_between_members_as_percent_of_their_mean_size": 14.7}, "rev-vdW-DF2 against r²SCAN+rVV10": {"on_each_member's_sign": {"agree": 4, "disagree": 0}, "on_each_pair's_order": {"agree": 6, "disagree": 0}, "mean_difference": -0.0625, "mean_absolute_difference_as_percent_of_the_mean_size": 3.5, "mean_absolute_difference_in_changes_between_members_as_percent_of_their_mean_size": 15.6}, "RPBE against r²SCAN+rVV10": {"on_each_member's_sign": {"agree": 4, "disagree": 0}, "on_each_pair's_order": {"agree": 6, "disagree": 0}, "mean_difference": 0.005, "mean_absolute_difference_as_percent_of_the_mean_size": 2.8, "mean_absolute_difference_in_changes_between_members_as_percent_of_their_mean_size": 20.5}, "ωB97M-V on a cluster against r²SCAN+rVV10": {"on_each_member's_sign": {"agree": 4, "disagree": 0}, "on_each_pair's_order": {"agree": 6, "disagree": 0}, "mean_difference": 0.21, "mean_absolute_difference_as_percent_of_the_mean_size": 11.9, "mean_absolute_difference_in_changes_between_members_as_percent_of_their_mean_size": 24.1}}}, {"quantity": "the largest rise on the whole way from the reactants to the products, any desorption included, in eV", "methods_and_checks": ["Plane-wave PAW DFT on slabs in VASP 6.6.1, with no zero-point terms. A learned potential proposed the structures, r²SCAN+rVV10 converged them, and any other method is a single point on those. Where 17 saddles from the same search were set against experiments, mostly for small molecules on silicon and metals, r²SCAN+rVV10's energy from the gas was off by 0.38 eV on average (70% of their mean size), and too low in 16. Against seven measured activation energies of eliminations from silanes, halodisilanes and germanes in the gas, r²SCAN+rVV10 with zero-point terms was off by 0.18 eV on average (8%), and missed our mark on the changes between like reactions (0.28 eV off, or about 100% of their mean size). On those molecules ωB97M-V (7%) and CCSD(T) (5%) met our marks. The highest step of one atom's removal didn't predict the measured activation energies of eight whole etches of Si and SiO₂, and missed our mark. Three of those, all by halogens or their atoms, had a stage for which no path to a stable product was found, and the other five were off by 0.8 eV on average (about 80%). These checks, and any counts of repeated searches, are from calculations in our DFT code, another code. The quickest 26 of 28 steps that were searched afresh in both codes had the same sort of outcome, though in one a search found only a part of the path. Their r²SCAN+rVV10 barriers and other energies differed by a mean 0.018 eV (under 2%), and by at most 0.05 eV but for two reaction energies (0.13 and 0.28 eV), whose searches probably found different products. The other 2 weren't compared. RPBE has no dispersion term, so can put a state that dispersion binds, as it does a large adsorbed molecule, far too high. The methods' agreement is therefore also counted without it. A value “on a cluster” is a hybrid's on the slab, corrected to the named method on a cluster that is cut from it, and so isn't independent of that hybrid's."], "members": [{"member": "HF", "note": "Its own record lists a doubt.", "r²SCAN+rVV10": 2.14, "HSE06-D3(BJ)": 2.36, "rev-vdW-DF2": 2.02, "RPBE": 2.19, "ωB97M-V on a cluster": 2.39}, {"member": "H₂O", "note": "Its own record lists a doubt.", "r²SCAN+rVV10": 1.64, "HSE06-D3(BJ)": 1.77, "rev-vdW-DF2": 1.57, "RPBE": 1.7, "ωB97M-V on a cluster": 1.83}, {"member": "NH₃", "r²SCAN+rVV10": 1.46, "HSE06-D3(BJ)": 1.59, "rev-vdW-DF2": 1.45, "RPBE": 1.39, "ωB97M-V on a cluster": 1.58}, {"member": "none", "r²SCAN+rVV10": 1.84, "HSE06-D3(BJ)": 2.03, "rev-vdW-DF2": 1.79, "RPBE": 1.82, "ωB97M-V on a cluster": 2.12}], "agreement": {"margin": 0.03, "all methods but RPBE and ωB97M-V on a cluster": {"on_each_member's_sign": {"agree": 4, "disagree": 0}, "on_each_pair's_order": {"agree": 6, "disagree": 0}}, "all methods": {"on_each_member's_sign": {"agree": 4, "disagree": 0}, "on_each_pair's_order": {"agree": 6, "disagree": 0}}, "HSE06-D3(BJ) against r²SCAN+rVV10": {"on_each_member's_sign": {"agree": 4, "disagree": 0}, "on_each_pair's_order": {"agree": 6, "disagree": 0}, "mean_difference": 0.167, "mean_absolute_difference_as_percent_of_the_mean_size": 9.5, "mean_absolute_difference_in_changes_between_members_as_percent_of_their_mean_size": 14.7}, "rev-vdW-DF2 against r²SCAN+rVV10": {"on_each_member's_sign": {"agree": 4, "disagree": 0}, "on_each_pair's_order": {"agree": 6, "disagree": 0}, "mean_difference": -0.0625, "mean_absolute_difference_as_percent_of_the_mean_size": 3.5, "mean_absolute_difference_in_changes_between_members_as_percent_of_their_mean_size": 15.6}, "RPBE against r²SCAN+rVV10": {"on_each_member's_sign": {"agree": 4, "disagree": 0}, "on_each_pair's_order": {"agree": 6, "disagree": 0}, "mean_difference": 0.005, "mean_absolute_difference_as_percent_of_the_mean_size": 2.8, "mean_absolute_difference_in_changes_between_members_as_percent_of_their_mean_size": 20.5}, "ωB97M-V on a cluster against r²SCAN+rVV10": {"on_each_member's_sign": {"agree": 4, "disagree": 0}, "on_each_pair's_order": {"agree": 6, "disagree": 0}, "mean_difference": 0.21, "mean_absolute_difference_as_percent_of_the_mean_size": 11.9, "mean_absolute_difference_in_changes_between_members_as_percent_of_their_mean_size": 24.1}}}, {"quantity": "the saddle's energy from the gas, in eV", "methods_and_checks": ["Plane-wave PAW DFT on slabs in VASP 6.6.1, with no zero-point terms. A learned potential proposed the structures, r²SCAN+rVV10 converged them, and any other method is a single point on those. Where 17 saddles from the same search were set against experiments, mostly for small molecules on silicon and metals, r²SCAN+rVV10's energy from the gas was off by 0.38 eV on average (70% of their mean size), and too low in 16. Against seven measured activation energies of eliminations from silanes, halodisilanes and germanes in the gas, r²SCAN+rVV10 with zero-point terms was off by 0.18 eV on average (8%), and missed our mark on the changes between like reactions (0.28 eV off, or about 100% of their mean size). On those molecules ωB97M-V (7%) and CCSD(T) (5%) met our marks. The highest step of one atom's removal didn't predict the measured activation energies of eight whole etches of Si and SiO₂, and missed our mark. Three of those, all by halogens or their atoms, had a stage for which no path to a stable product was found, and the other five were off by 0.8 eV on average (about 80%). These checks, and any counts of repeated searches, are from calculations in our DFT code, another code. The quickest 26 of 28 steps that were searched afresh in both codes had the same sort of outcome, though in one a search found only a part of the path. Their r²SCAN+rVV10 barriers and other energies differed by a mean 0.018 eV (under 2%), and by at most 0.05 eV but for two reaction energies (0.13 and 0.28 eV), whose searches probably found different products. The other 2 weren't compared. RPBE has no dispersion term, so can put a state that dispersion binds, as it does a large adsorbed molecule, far too high. The methods' agreement is therefore also counted without it. A value “on a cluster” is a hybrid's on the slab, corrected to the named method on a cluster that is cut from it, and so isn't independent of that hybrid's."], "members": [{"member": "HF", "note": "Its own record lists a doubt.", "r²SCAN+rVV10": 1.17, "HSE06-D3(BJ)": 1.55, "rev-vdW-DF2": 1.15, "RPBE": 1.88, "ωB97M-V on a cluster": 1.55}, {"member": "H₂O", "note": "Its own record lists a doubt.", "r²SCAN+rVV10": 0.61, "HSE06-D3(BJ)": 0.91, "rev-vdW-DF2": 0.64, "RPBE": 1.41, "ωB97M-V on a cluster": 0.95}, {"member": "NH₃", "r²SCAN+rVV10": 0.21, "HSE06-D3(BJ)": 0.5, "rev-vdW-DF2": 0.3, "RPBE": 1.07, "ωB97M-V on a cluster": 0.52}, {"member": "none", "r²SCAN+rVV10": 1.36, "HSE06-D3(BJ)": 1.62, "rev-vdW-DF2": 1.35, "RPBE": 1.68, "ωB97M-V on a cluster": 1.71}], "agreement": {"margin": 0.03, "all methods but RPBE and ωB97M-V on a cluster": {"on_each_member's_sign": {"agree": 4, "disagree": 0}, "on_each_pair's_order": {"agree": 6, "disagree": 0}}, "all methods": {"on_each_member's_sign": {"agree": 4, "disagree": 0}, "on_each_pair's_order": {"agree": 5, "disagree": 1}}, "HSE06-D3(BJ) against r²SCAN+rVV10": {"on_each_member's_sign": {"agree": 4, "disagree": 0}, "on_each_pair's_order": {"agree": 6, "disagree": 0}, "mean_difference": 0.308, "mean_absolute_difference_as_percent_of_the_mean_size": 36.7, "mean_absolute_difference_in_changes_between_members_as_percent_of_their_mean_size": 9.2}, "rev-vdW-DF2 against r²SCAN+rVV10": {"on_each_member's_sign": {"agree": 4, "disagree": 0}, "on_each_pair's_order": {"agree": 6, "disagree": 0}, "mean_difference": 0.0225, "mean_absolute_difference_as_percent_of_the_mean_size": 4.5, "mean_absolute_difference_in_changes_between_members_as_percent_of_their_mean_size": 9.2}, "RPBE against r²SCAN+rVV10": {"on_each_member's_sign": {"agree": 4, "disagree": 0}, "on_each_pair's_order": {"agree": 5, "disagree": 1}, "mean_difference": 0.672, "mean_absolute_difference_as_percent_of_the_mean_size": 80.3, "mean_absolute_difference_in_changes_between_members_as_percent_of_their_mean_size": 42.6}, "ωB97M-V on a cluster against r²SCAN+rVV10": {"on_each_member's_sign": {"agree": 4, "disagree": 0}, "on_each_pair's_order": {"agree": 6, "disagree": 0}, "mean_difference": 0.345, "mean_absolute_difference_as_percent_of_the_mean_size": 41.2, "mean_absolute_difference_in_changes_between_members_as_percent_of_their_mean_size": 5.5}}}, {"quantity": "the adsorption energy, in eV", "methods_and_checks": ["Plane-wave PAW DFT on slabs in VASP 6.6.1, with no zero-point terms. A learned potential proposed the structures, r²SCAN+rVV10 converged them, and any other method is a single point on those. Where 17 saddles from the same search were set against experiments, mostly for small molecules on silicon and metals, r²SCAN+rVV10's energy from the gas was off by 0.38 eV on average (70% of their mean size), and too low in 16. Against seven measured activation energies of eliminations from silanes, halodisilanes and germanes in the gas, r²SCAN+rVV10 with zero-point terms was off by 0.18 eV on average (8%), and missed our mark on the changes between like reactions (0.28 eV off, or about 100% of their mean size). On those molecules ωB97M-V (7%) and CCSD(T) (5%) met our marks. The highest step of one atom's removal didn't predict the measured activation energies of eight whole etches of Si and SiO₂, and missed our mark. Three of those, all by halogens or their atoms, had a stage for which no path to a stable product was found, and the other five were off by 0.8 eV on average (about 80%). These checks, and any counts of repeated searches, are from calculations in our DFT code, another code. The quickest 26 of 28 steps that were searched afresh in both codes had the same sort of outcome, though in one a search found only a part of the path. Their r²SCAN+rVV10 barriers and other energies differed by a mean 0.018 eV (under 2%), and by at most 0.05 eV but for two reaction energies (0.13 and 0.28 eV), whose searches probably found different products. The other 2 weren't compared. RPBE has no dispersion term, so can put a state that dispersion binds, as it does a large adsorbed molecule, far too high. The methods' agreement is therefore also counted without it. A value “on a cluster” is a hybrid's on the slab, corrected to the named method on a cluster that is cut from it, and so isn't independent of that hybrid's."], "members": [{"member": "HF", "note": "Its own record lists a doubt.", "r²SCAN+rVV10": -0.97, "HSE06-D3(BJ)": -0.81, "rev-vdW-DF2": -0.87, "RPBE": -0.31, "ωB97M-V on a cluster": -0.84}, {"member": "H₂O", "note": "Its own record lists a doubt.", "r²SCAN+rVV10": -1.03, "HSE06-D3(BJ)": -0.87, "rev-vdW-DF2": -0.93, "RPBE": -0.3, "ωB97M-V on a cluster": -0.89}, {"member": "NH₃", "r²SCAN+rVV10": -1.26, "HSE06-D3(BJ)": -1.09, "rev-vdW-DF2": -1.16, "RPBE": -0.32, "ωB97M-V on a cluster": -1.06}, {"member": "none", "r²SCAN+rVV10": -0.48, "HSE06-D3(BJ)": -0.41, "rev-vdW-DF2": -0.44, "RPBE": -0.13, "ωB97M-V on a cluster": -0.41}], "agreement": {"margin": 0.03, "all methods but RPBE and ωB97M-V on a cluster": {"on_each_member's_sign": {"agree": 4, "disagree": 0}, "on_each_pair's_order": {"agree": 6, "disagree": 0}}, "all methods": {"on_each_member's_sign": {"agree": 4, "disagree": 0}, "on_each_pair's_order": {"agree": 3, "disagree": 0, "too_close_to_tell": 3}}, "HSE06-D3(BJ) against r²SCAN+rVV10": {"on_each_member's_sign": {"agree": 4, "disagree": 0}, "on_each_pair's_order": {"agree": 6, "disagree": 0}, "mean_difference": 0.14, "mean_absolute_difference_as_percent_of_the_mean_size": 15.0, "mean_absolute_difference_in_changes_between_members_as_percent_of_their_mean_size": 12.5}, "rev-vdW-DF2 against r²SCAN+rVV10": {"on_each_member's_sign": {"agree": 4, "disagree": 0}, "on_each_pair's_order": {"agree": 6, "disagree": 0}, "mean_difference": 0.085, "mean_absolute_difference_as_percent_of_the_mean_size": 9.1, "mean_absolute_difference_in_changes_between_members_as_percent_of_their_mean_size": 7.5}, "RPBE against r²SCAN+rVV10": {"on_each_member's_sign": {"agree": 4, "disagree": 0}, "on_each_pair's_order": {"agree": 3, "disagree": 0, "too_close_to_tell": 3}, "mean_difference": 0.67, "mean_absolute_difference_as_percent_of_the_mean_size": 71.7, "mean_absolute_difference_in_changes_between_members_as_percent_of_their_mean_size": 76.7}, "ωB97M-V on a cluster against r²SCAN+rVV10": {"on_each_member's_sign": {"agree": 4, "disagree": 0}, "on_each_pair's_order": {"agree": 6, "disagree": 0}, "mean_difference": 0.135, "mean_absolute_difference_as_percent_of_the_mean_size": 14.4, "mean_absolute_difference_in_changes_between_members_as_percent_of_their_mean_size": 16.7}}}, {"quantity": "the reaction energy, in eV", "methods_and_checks": ["Plane-wave PAW DFT on slabs in VASP 6.6.1, with no zero-point terms. A learned potential proposed the structures, r²SCAN+rVV10 converged them, and any other method is a single point on those. Where 17 saddles from the same search were set against experiments, mostly for small molecules on silicon and metals, r²SCAN+rVV10's energy from the gas was off by 0.38 eV on average (70% of their mean size), and too low in 16. Against seven measured activation energies of eliminations from silanes, halodisilanes and germanes in the gas, r²SCAN+rVV10 with zero-point terms was off by 0.18 eV on average (8%), and missed our mark on the changes between like reactions (0.28 eV off, or about 100% of their mean size). On those molecules ωB97M-V (7%) and CCSD(T) (5%) met our marks. The highest step of one atom's removal didn't predict the measured activation energies of eight whole etches of Si and SiO₂, and missed our mark. Three of those, all by halogens or their atoms, had a stage for which no path to a stable product was found, and the other five were off by 0.8 eV on average (about 80%). These checks, and any counts of repeated searches, are from calculations in our DFT code, another code. The quickest 26 of 28 steps that were searched afresh in both codes had the same sort of outcome, though in one a search found only a part of the path. Their r²SCAN+rVV10 barriers and other energies differed by a mean 0.018 eV (under 2%), and by at most 0.05 eV but for two reaction energies (0.13 and 0.28 eV), whose searches probably found different products. The other 2 weren't compared. RPBE has no dispersion term, so can put a state that dispersion binds, as it does a large adsorbed molecule, far too high. The methods' agreement is therefore also counted without it. A value “on a cluster” is a hybrid's on the slab, corrected to the named method on a cluster that is cut from it, and so isn't independent of that hybrid's. A relay comes back unchanged, so it can't change this energy. Any differences here only show which forms of the surface and the product each case's search found."], "members": [{"member": "HF", "note": "Its own record lists a doubt.", "r²SCAN+rVV10": -0.12, "HSE06-D3(BJ)": 0.06, "rev-vdW-DF2": 0.0, "RPBE": 0.29, "ωB97M-V on a cluster": -0.09}, {"member": "H₂O", "note": "Its own record lists a doubt.", "r²SCAN+rVV10": -0.13, "HSE06-D3(BJ)": 0.06, "rev-vdW-DF2": 0.0, "RPBE": 0.29, "ωB97M-V on a cluster": -0.09}, {"member": "NH₃", "r²SCAN+rVV10": -0.13, "HSE06-D3(BJ)": 0.06, "rev-vdW-DF2": 0.0, "RPBE": 0.29, "ωB97M-V on a cluster": -0.09}, {"member": "none", "r²SCAN+rVV10": -0.13, "HSE06-D3(BJ)": 0.06, "rev-vdW-DF2": 0.0, "RPBE": 0.29, "ωB97M-V on a cluster": -0.1}], "agreement": {"margin": 0.03, "all methods but RPBE and ωB97M-V on a cluster": {"on_each_member's_sign": {"agree": 0, "disagree": 4}, "on_each_pair's_order": {"agree": 0, "disagree": 0, "too_close_to_tell": 6}}, "all methods": {"on_each_member's_sign": {"agree": 0, "disagree": 4}, "on_each_pair's_order": {"agree": 0, "disagree": 0, "too_close_to_tell": 6}}, "HSE06-D3(BJ) against r²SCAN+rVV10": {"on_each_member's_sign": {"agree": 0, "disagree": 4}, "on_each_pair's_order": {"agree": 0, "disagree": 0, "too_close_to_tell": 6}, "mean_difference": 0.188, "mean_absolute_difference_as_percent_of_the_mean_size": 147.1, "mean_absolute_difference_in_changes_between_members_as_percent_of_their_mean_size": null}, "rev-vdW-DF2 against r²SCAN+rVV10": {"on_each_member's_sign": {"agree": 0, "disagree": 0, "too_close_to_tell": 4}, "on_each_pair's_order": {"agree": 0, "disagree": 0, "too_close_to_tell": 6}, "mean_difference": 0.128, "mean_absolute_difference_as_percent_of_the_mean_size": 100.0, "mean_absolute_difference_in_changes_between_members_as_percent_of_their_mean_size": null}, "RPBE against r²SCAN+rVV10": {"on_each_member's_sign": {"agree": 0, "disagree": 4}, "on_each_pair's_order": {"agree": 0, "disagree": 0, "too_close_to_tell": 6}, "mean_difference": 0.417, "mean_absolute_difference_as_percent_of_the_mean_size": 327.5, "mean_absolute_difference_in_changes_between_members_as_percent_of_their_mean_size": null}, "ωB97M-V on a cluster against r²SCAN+rVV10": {"on_each_member's_sign": {"agree": 4, "disagree": 0}, "on_each_pair's_order": {"agree": 0, "disagree": 0, "too_close_to_tell": 6}, "mean_difference": 0.035, "mean_absolute_difference_as_percent_of_the_mean_size": 27.5, "mean_absolute_difference_in_changes_between_members_as_percent_of_their_mean_size": null}}}]}